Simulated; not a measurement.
{"formula": "Mn5Ir", "space_group": "Cmmm", "property": "plasma frequency and Fermi velocity", "method": {"name": "r²SCAN", "program": "The DFT code and BoltzTraP2 26.3.1", "known_error": "In our tests on 28 metals, its plasma frequencies missed the measured ones by 13% in the median and were mostly too high, most of all in the magnets Fe and FeSn, at 1.7 and 2.6 times the measured."}, "notes": ["BoltzTraP2 interpolated the bands from 375 irreducible k-points. The sums over the Fermi surface are at 300 K, without spin–orbit coupling. The plasma frequency is Drude's, unscreened. All electrons are taken to have one mean free path λ, which isn't calculated. Correlations that make electrons heavier are left out.", "These are the figures of the magnetic order that is given, and can change much with that order.", "The remaining notes are on the crystal's structure and ground state.", "A non-collinear magnetic order, of which none was calculated, may be lower.", "r²SCAN can give a metal moments that are too large, or that the real one lacks, and can choose the wrong order.", "r²SCAN's large moments on Mn made several metals' volumes over 5% too large in our tests."], "caution": "The crystal's structure or ground state is in some doubt; see the notes after the results.", "structure": {"cell": {"a": 3.823, "b": 11.395, "c": 3.871}, "sites": [["Mn", "2a", 0, 0, 0], ["Mn", "4i", 0, 0.3381, 0], ["Mn", "4j", 0, 0.1643, 0.5], ["Ir", "2c", 0.5, 0, 0.5]], "relaxed_in": "r²SCAN", "starting_structure": "a calculated one from the Alexandria database"}, "values": {"plasma_frequency_eV": 3.28, "rms_fermi_velocity_1e5_m_per_s": 3.86, "resistivity_times_mean_free_path_1e-16_ohm_m2": 19.1, "lowest_plasma_frequency_eV": 2.21, "highest_plasma_frequency_eV": 3.96, "resistivity_times_mean_free_path_along_best_axis_1e-16_ohm_m2": 13.6, "resistivity_times_mean_free_path_along_worst_axis_1e-16_ohm_m2": 39.6, "spin_polarisation_of_current_percent": 0}, "ground_state": {"method": "r²SCAN", "program": "dft", "energy_above_hull_meV_per_atom": 12, "magnetic_order": "ferrimagnetic", "kind_of_order_is_decided_in_this_method": false}, "notes_on_the_results": {"notes": ["The plasma frequency is 3.96 eV along c, 3.42 along a and 2.21 along b, with a root mean square of 3.28.", "The resistivity times λ is 13.6 × 10⁻¹⁶ Ω m² along c, 17.0 along a and 39.6 along b, with a harmonic mean of 19.1.", "The mean plasma frequency is 2.32 eV for the majority spin and 2.32 eV for the minority spin, which add in squares. In these sums the two spins have 0.16 and 0.23 states per eV and atom, with root-mean-square velocities of 4.29 and 3.54 × 10⁵ m/s. With one relaxation time, the current's spin polarisation is 0%.", "The remaining notes are on the crystal's structure and ground state.", "The magnetic order is undecided, since the lowest states are too close to rank with confidence."]}, "run_times": {"this_property": ["r²SCAN single point with band energies, 3 runs (6 atoms, 972 k-points, spin-polarised): from 14 s (bands at 156 k-points) to 14 s (bands at 320 k-points) on 16 vCPUs (AMD EPYC), summing to 42 s.", "BoltzTraP2, band interpolation and Boltzmann transport, 2 runs (6 atoms, 13 bands): 7 s (156 irreducible k-points) and 8 s (375 irreducible k-points) on 4 vCPUs (AMD EPYC).", "Together these used 12 vCPU-minutes."]}}